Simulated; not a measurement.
{"formula": "NiTi3Sn2(PO4)6", "space_group": "R3", "property": "refractive index and optical absorption", "method": {"name": "r²SCAN+U by independent particles, moved to HSE06's gap, without excitons, local fields, phonons or spin–orbit coupling", "program": "dft", "known_error": "We have no test on magnets, and in our tests on 54 other crystals with direct gaps over 1.2 eV, it missed the refractive index measured below the gap by 3% on average."}, "notes": ["In a magnet one shift for all transitions is crude, and those within an ion's own shell, which colour many such crystals, are missing.", "The onsets share the error of HSE06's gap. In our tests on 44 magnetic insulators of 3d metals, HSE06 missed the measured gap, mostly an edge of absorption, by 0.7 eV on average, and was usually too wide.", "Coordinates of k are in the reciprocal axes of the conventional cell.", "The remaining notes are on the crystal's structure and ground state.", "In our tests on oxides of divalent Mn or Ni, the gap in r²SCAN with a U was mostly too narrow, by up to 1.8 eV.", "r²SCAN+U can choose the wrong magnetic order, or give one to a crystal that really has none."], "caution": "The crystal's structure or ground state is in some doubt; see the notes after the results.", "values": {"refractive_index_at_long_wavelengths": 1.88, "electronic_permittivity": 3.53, "refractive_index_at_589_nm": 1.94, "refractive_index_at_589_nm_by_polarisation": {"across c": 1.93, "along c": 1.96}, "birefringence_at_long_wavelengths": 0.029, "birefringence_at_589_nm": 0.032, "abbe_number": 21, "onset_of_direct_absorption_at_1_per_μm_eV": 3.93, "onset_above_band_gap_eV": 0.0, "onset_of_direct_absorption_at_10_per_μm_eV": 4.15, "direct_absorption_at_589_nm_per_μm": 0, "efficiency_of_an_ideal_solar_cell_0.5_μm_thick_by_direct_absorption_percent": 0.1}, "structure": {"cell": {"a": 8.331, "c": 23.293}, "sites": [["Ni", "3a", 0, 0, 0.0078], ["Ti", "3a", 0, 0, 0.1949], ["Ti", "3a", 0, 0, 0.4967], ["Ti", "3a", 0, 0, 0.7035], ["Sn", "3a", 0, 0, 0.3338], ["Sn", "3a", 0, 0, 0.877], ["P", "9b", 0.0036, 0.29, 0.0984], ["P", "9b", 0.0523, 0.6715, 0.2675], ["O", "9b", -0.006, 0.8069, 0.5449], ["O", "9b", 0.0644, 0.213, 0.7492], ["O", "9b", -0.0112, 0.8181, 0.2607], ["O", "9b", 0.0887, 0.235, 0.051], ["O", "9b", 0.1788, 0.7281, 0.3195], ["O", "9b", 0.1619, 0.4619, 0.8211], ["O", "9b", 0.1345, 0.4921, 0.1155], ["O", "9b", 0.1883, 0.733, 0.6088]], "relaxed_in": "r²SCAN+U (U = 2.4 eV on Ni and 1.4 eV on Ti)", "starting_structure": "a calculated one from the Materials Project"}, "ground_state": {"method": "r²SCAN+U", "program": "dft", "energy_above_hull_meV_per_atom": 4, "magnetic_order": "ferromagnetic", "kind_of_order_is_decided_in_this_method": false}, "notes_on_the_results": {"notes": ["Every transition is moved up by 0.87 eV, which makes the least direct gap 3.93 eV, as in HSE06. That is also its band gap.", "The transition across r²SCAN+U's least direct gap, at a point near k = (0, 0.33, 0.87), is weak: its Kane energy 2|p|²/m is 0.02 eV, as a mean over polarisations (0.02 across c and 0.00 along c). The first transition at that point whose mean Kane energy is 1 eV or more lies 1.34 eV higher.", "The polarisations' onsets lie close together: their spread, from where one reaches 1 per μm to where all do, is 0.01 eV.", "Up to 11 eV, the mean ε₂, smoothed by 0.1 eV, has peaks of 3.0 at 5.2 eV, 3.7 at 6.3 eV and 3.1 at 8.4 eV.", "The remaining notes are on the crystal's structure and ground state.", "The crystal's relaxation moved far from the starting structure.", "The lowest calculated mixture of competing phases rests on the fitted energy of Ni, with which that metal's compounds are usually off by 0.1 eV for each of its atoms, and seldom by over 0.3. Alloys and other metal-rich compounds of Ni are left out in r²SCAN+U, and one of them might lower the mixture.", "The magnetic order is undecided, since the lowest states are too close to rank with confidence. The spins lie 8.3 Å or more apart and hardly couple, so they would be paramagnetic at all but the lowest temperatures."]}, "run_times": {"this_property": ["HSE06 single point with band energies (36 atoms, 16 k-points, bands at 4 k-points, spin-polarised): 2.4 min on 16 vCPUs (AMD EPYC).", "r²SCAN+U single point with independent-particle optics (36 atoms, 128 k-points, 252 bands, k·p interpolation between the k-points, spin-polarised): 2.6 min on 16 vCPUs (AMD EPYC).", "r²SCAN+U single point with independent-particle optics (36 atoms, 128 k-points, 1 k-point for the optics, 75 empty bands, spin-polarised): 2.1 min on 16 vCPUs (AMD EPYC).", "Together these used 1.9 vCPU-hours."]}}